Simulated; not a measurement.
{"formula": "TaNbInC", "space_group": "P-3m1", "property": "electric field gradients and quadrupole couplings", "method": {"name": "r²SCAN", "program": "dft", "known_error": "In our tests on 74 crystals, 83 quadrupole couplings of various elements lay typically 10% from the measured ones, and within 25% four times in five, though small ones can be far off."}, "notes": ["The gradients are for atoms at rest. Vzz is the tensor's principal value of largest size. A coupling is the size of eQVzz/h, for the isotope's tabulated quadrupole moment Q (Stone, IAEA, INDC(NDS)-0833, 2021). A site's number counts its element's sites in the structure's order.", "Spin–orbit coupling is left out, which can move the gradients at and beside Ta and In. In our tests it moved some heavy elements' by next to nothing, and Bi's in Bi₂Se₃ by over half."], "caution": "Some of these results are doubtful; see the notes after them.", "structure": {"cell": {"a": 3.164, "c": 14.45}, "sites": [["Ta", "2d", "1/3", "2/3", 0.0828], ["Nb", "2d", "1/3", "2/3", 0.4168], ["In", "2d", "1/3", "2/3", 0.7501], ["C", "1a", 0, 0, 0], ["C", "1b", 0, 0, 0.5]], "relaxed_in": "r²SCAN", "starting_structure": "a calculated one from the Open Quantum Materials Database"}, "values": {"sites": {"Ta": {"Vzz_1e21_V_per_m2": 10.2, "asymmetry": 0.0, "isotope": "181Ta", "quadrupole_coupling_size_MHz": 783, "highest_NQR_line_MHz": 168}, "Nb": {"Vzz_1e21_V_per_m2": 4.31, "asymmetry": 0.0, "isotope": "93Nb", "quadrupole_coupling_size_MHz": 33.4, "highest_NQR_line_MHz": 5.56}, "In": {"Vzz_1e21_V_per_m2": -20.3, "asymmetry": 0.0, "Vzz_axis": "along c", "isotope": "115In", "quadrupole_coupling_size_MHz": 379, "highest_NQR_line_MHz": 63.2}, "C1": {"Vzz_1e21_V_per_m2": 0.13, "asymmetry": 0.0}, "C2": {"Vzz_1e21_V_per_m2": 0.14, "asymmetry": 0.0}}}, "ground_state": {"method": "r²SCAN", "program": "dft", "energy_above_hull_meV_per_atom": 30, "magnetic_order": "none"}, "notes_on_the_results": {"notes": ["By Löwdin's projections, In's p orbital along the axis of Vzz holds 0.99 electrons, and the two across it 0.65 each on average. These counts move charge from anions to cations, so they compare only between sites with like neighbours, and to about 0.03 electron. In our tests such counts followed large changes of a gradient, but not always those of about 10%.", "At Ta, Nb, C1 and C2, a coarser mesh of k-points may change the gradient by up to a quarter, or by 0.04 × 10²¹ V/m² where it is small."]}, "run_times": {"this_property": ["r²SCAN single point with electric field gradients, 2 runs (8 atoms): 10 s (2,000 k-points) and 16 s (3,528 k-points) on 16 vCPUs (Intel Xeon).", "r²SCAN single point (8 atoms, 882 k-points): 43 s on 4 vCPUs (Intel Xeon).", "Together these used 9.8 vCPU-minutes."]}}